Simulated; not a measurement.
{"material": "amorphous Hf₀.₈Ge₀.₂O₂ on Si", "family": "amorphous insulators on silicon, germanium and other cubic channels", "design": {"channel": "Si", "host": "Hf", "guest": "Ge", "share": 0.2, "nitrogen": 0}, "what": "one periodic stack of amorphous Hf₀.₈Ge₀.₂O₂ and Si(001), with two interfaces", "formula": "Hf32Ge8O96Si88", "method": "A stack is periodic, with two abrupt interfaces on Si(001), and has no native oxide, interlayer, hydrogen or fixed charge. The insulator has just enough extra anions to take the electrons of the faces' cut bonds. The insulator was melted and quenched between the faces by the learned potential PET-MAD, with every mass set to 25 u, under restraints that keep the channel whole, its back bonds free of anions, the anions apart and the film unpolarised. Then r²SCAN relaxed it for up to about eight steps at one k-point, with the channel's inner planes held, and lined up the two sides by the potentials at their atoms. The insulator's edges are medians over 6 cells of the glass alone, which PET-MAD quenched and r²SCAN relaxed. They are from PBE0 with 1/ε∞ of exact exchange, in one snapshot of PET-MAD's zero-point and 300 K vibrations. The channel's edges are HSE06's at r²SCAN's lattice, with the valence edge raised as spin–orbit coupling raises r²SCAN's. The code is our DFT code, but for the channel's lattice and spin–orbit shift and the glass's ε∞, which are VASP's.", "check_against_measurements": {"summary": "This method failed its check, against internal photoemission from one group on 12 channels and photoemission from seven groups on silicon. Between channels, a change in the insulator's conduction edge over the channel's valence edge was 0.68 eV off (root mean square), where 0.5 was allowed and predicting no change gives 0.70. A change of insulator was 0.69 eV off for electrons, against 0.64, and 0.87 for holes, against 0.92. Without silica, both were about twice as far off as predicting no change. Against internal photoemission, the conduction edges of insulators other than silica lay 0.5 eV too low on silicon, on average, and 0.5 eV too high on germanium. Barriers for holes were 0.7 eV too high on average, and Al₂O₃'s and HfO₂'s on silicon 0.9 to 2.3 eV too high. Nine of the alloy channels weren't compared, SiGe among them. The channel's gap, which the barrier for electrons subtracts, is unchecked, as are the density, the permittivity and the bonds.", "properties": {}}, "caveats": ["The potential feels no long-range field, and it sets where the ions near the interface end up, and so the interface's dipole. Melting eight pairs again in r²SCAN moved their mean barriers by up to 0.7 eV, and the standard errors leave that out.", "A stack has a gap if r²SCAN gives it over 0.3 eV at its one k-point. The others are averaged in, and the mean is unsound if they are the majority.", "By our own rule, a cell is partly crystallised if its cations' strongest Bragg peak is over half a perfect crystal's. Glassy ones have 0.15 to 0.4 of it, and some lie between.", "The hybrid's gaps of these glasses can miss those of real films by about 2 eV either way. Silica's is 9.9 eV against a measured 8.9 (Afanas'ev and Stesmans, 2000)."], "against_photoemission": "This very pair wasn't compared. In the check's HfO₂ on Si, the insulator's conduction edge over the channel's valence edge is 0.65 eV below the median of 3 series of measurements (whose values span 0.1 eV), and the barrier for holes is 1.12 eV above the median of 6 series of measurements (whose values span 0.6 eV). In the check's Hf₀.₉Si₀.₁O₂ on Si, the insulator's conduction edge over the channel's valence edge is 0.25 eV below one group's measured value, and the barrier for holes is 0.63 eV above one group's measured value. This design may miss by another amount.", "this_stack": {"electron_barrier_ev": 1.44, "hole_barrier_ev": 3.513, "r2scan_gap_at_one_k_point_ev": 0.176}, "mean_of_all_stacks": {"electron_barrier_ev": 1.753, "hole_barrier_ev": 3.199, "percent_with_a_gap": 60.0}, "partly_crystallised": false, "strongest_bragg_peak_of_the_cations": 0.228, "mean_atom_of_the_channel_faces": {"bonds_to_insulator_anions": 2.125, "bonds_to_insulator_cations": 0.0, "bonds_along_the_face": 0.0, "share_with_under_four_bonds": 0.0}, "largest_force_left_ev_angstrom": 0.121, "quench_ps": 14.1, "structure_from_learned_potential": {"lattice_angstrom": [[10.88, 0.0, 0.0], [0.0, 10.88, 0.0], [0.0, 0.0, 31.19]], "sites_fractional": [["Si", 0.0203, 0.0116, 0.4354], ["Si", 0.2273, 0.2156, 0.4313], ["Si", 0.022, 0.5156, 0.4396], ["Si", 0.2239, 0.7281, 0.4331], ["Si", 0.5061, 0.0227, 0.4366], ["Si", 0.7226, 0.2238, 0.4402], ["Si", 0.501, 0.5186, 0.4358], ["Si", 0.7165, 0.7211, 0.4385], ["Si", 0.1202, 0.3706, 0.3936], ["Si", 0.3705, 0.1171, 0.3882], ["Si", 0.1178, 0.8691, 0.3903], ["Si", 0.3675, 0.6236, 0.3901], ["Si", 0.6182, 0.3714, 0.3963], ["Si", 0.8703, 0.1222, 0.3956], ["Si", 0.618, 0.8731, 0.3958], ["Si", 0.8708, 0.6196, 0.397], ["Si", 0.9937, 0.2477, 0.35], ["Si", 0.2453, 0.9918, 0.3471], ["Si", 0.9906, 0.7441, 0.3494], ["Si", 0.2456, 0.4941, 0.3486], ["Si", 0.4982, 0.2497, 0.3491], ["Si", 0.7472, 0.9958, 0.3509], ["Si", 0.4973, 0.7504, 0.3492], ["Si", 0.7474, 0.4952, 0.3514], ["Si", 0.125, 0.125, 0.3052], ["Si", 0.375, 0.375, 0.3052], ["Si", 0.125, 0.625, 0.3052], ["Si", 0.375, 0.875, 0.3052], ["Si", 0.625, 0.125, 0.3052], ["Si", 0.875, 0.375, 0.3052], ["Si", 0.625, 0.625, 0.3052], ["Si", 0.875, 0.875, 0.3052], ["Si", 0.0, 0.0, 0.2616], ["Si", 0.25, 0.25, 0.2616], ["Si", 0.0, 0.5, 0.2616], ["Si", 0.25, 0.75, 0.2616], ["Si", 0.5, 0.0, 0.2616], ["Si", 0.75, 0.25, 0.2616], ["Si", 0.5, 0.5, 0.2616], ["Si", 0.75, 0.75, 0.2616], ["Si", 0.125, 0.375, 0.218], ["Si", 0.375, 0.125, 0.218], ["Si", 0.125, 0.875, 0.218], ["Si", 0.375, 0.625, 0.218], ["Si", 0.625, 0.375, 0.218], ["Si", 0.875, 0.125, 0.218], ["Si", 0.625, 0.875, 0.218], ["Si", 0.875, 0.625, 0.218], ["Si", 0.0, 0.25, 0.1744], ["Si", 0.25, 0.0, 0.1744], ["Si", 0.0, 0.75, 0.1744], ["Si", 0.25, 0.5, 0.1744], ["Si", 0.5, 0.25, 0.1744], ["Si", 0.75, 0.0, 0.1744], ["Si", 0.5, 0.75, 0.1744], ["Si", 0.75, 0.5, 0.1744], ["Si", 0.125, 0.125, 0.1308], ["Si", 0.375, 0.375, 0.1308], ["Si", 0.125, 0.625, 0.1308], ["Si", 0.375, 0.875, 0.1308], ["Si", 0.625, 0.125, 0.1308], ["Si", 0.875, 0.375, 0.1308], ["Si", 0.625, 0.625, 0.1308], ["Si", 0.875, 0.875, 0.1308], ["Si", 0.0009, 0.0025, 0.0883], ["Si", 0.2474, 0.2468, 0.0842], ["Si", 0.0038, 0.4953, 0.0831], ["Si", 0.2505, 0.749, 0.0864], ["Si", 0.5033, 0.9995, 0.0864], ["Si", 0.7499, 0.2516, 0.0857], ["Si", 0.4957, 0.506, 0.0881], ["Si", 0.7507, 0.7494, 0.0854], ["Si", 0.1227, 0.3628, 0.0355], ["Si", 0.381, 0.1227, 0.0415], ["Si", 0.1322, 0.8879, 0.0451], ["Si", 0.3773, 0.6279, 0.0422], ["Si", 0.6302, 0.393, 0.0452], ["Si", 0.8725, 0.116, 0.0436], ["Si", 0.6175, 0.8689, 0.0414], ["Si", 0.8847, 0.6309, 0.0398], ["Si", 0.9708, 0.2399, 0.9921], ["Si", 0.278, 0.9773, 0.995], ["Si", 0.9983, 0.7831, 0.9996], ["Si", 0.275, 0.4769, 0.9956], ["Si", 0.4896, 0.2806, 0.0055], ["Si", 0.7731, 0.9686, 0.9992], ["Si", 0.5015, 0.7584, 0.9844], ["Si", 0.7194, 0.5488, 0.9994], ["O", 0.2324, 0.0322, 0.9499], ["O", 0.8553, 0.3365, 0.9843], ["O", 0.9728, 0.6717, 0.8727], ["O", 0.6685, 0.2056, 0.7703], ["O", 0.4304, 0.8158, 0.7758], ["O", 0.3054, 0.1892, 0.8312], ["O", 0.097, 0.9956, 0.7415], ["Hf", 0.3574, 0.885, 0.5237], ["O", 0.4532, 0.3809, 0.8167], ["O", 0.468, 0.2602, 0.5471], ["O", 0.1745, 0.3754, 0.5397], ["Hf", 0.32, 0.7689, 0.834], ["Ge", 0.0403, 0.4564, 0.5393], ["O", 0.0118, 0.7591, 0.725], ["O", 0.1672, 0.9188, 0.5446], ["O", 0.2786, 0.7986, 0.4733], ["Ge", 0.3912, 0.7195, 0.7328], ["O", 0.933, 0.0936, 0.551], ["O", 0.7241, 0.0287, 0.9549], ["Hf", 0.8338, 0.7314, 0.8422], ["O", 0.7898, 0.5873, 0.6333], ["Hf", 0.136, 0.7496, 0.5821], ["Hf", 0.3498, 0.3675, 0.5199], ["O", 0.5692, 0.0277, 0.8081], ["O", 0.7013, 0.8136, 0.8765], ["O", 0.005, 0.4183, 0.6589], ["Hf", 0.8324, 0.3947, 0.6419], ["O", 0.4912, 0.8169, 0.696], ["Ge", 0.0874, 0.385, 0.7064], ["Hf", 0.8295, 0.7993, 0.7323], ["O", 0.8636, 0.2105, 0.6641], ["O", 0.9215, 0.3766, 0.5684], ["O", 0.415, 0.9531, 0.5807], ["O", 0.303, 0.2604, 0.4719], ["O", 0.0786, 0.5075, 0.8134], ["O", 0.306, 0.7048, 0.5561], ["Hf", 0.0906, 0.9479, 0.8046], ["Hf", 0.9397, 0.1588, 0.8821], ["Ge", 0.0089, 0.9594, 0.5351], ["Hf", 0.7195, 0.1857, 0.7093], ["Hf", 0.8225, 0.2358, 0.5483], ["O", 0.126, 0.6213, 0.449], ["O", 0.4779, 0.6993, 0.8562], ["O", 0.5701, 0.8295, 0.941], ["O", 0.6116, 0.5829, 0.5517], ["Ge", 0.4546, 0.6338, 0.5672], ["O", 0.4067, 0.4777, 0.5759], ["Hf", 0.119, 0.6238, 0.76], ["Hf", 0.5295, 0.9539, 0.746], ["O", 0.4725, 0.0652, 0.8974], ["Hf", 0.2605, 0.7193, 0.9367], ["O", 0.304, 0.9946, 0.6757], ["O", 0.6255, 0.6606, 0.9905], ["O", 0.3069, 0.2435, 0.9075], ["O", 0.2393, 0.7344, 0.7167], ["O", 0.0373, 0.9951, 0.6569], ["Hf", 0.491, 0.2699, 0.9082], ["Hf", 0.5183, 0.3333, 0.6026], ["Ge", 0.8491, 0.4063, 0.933], ["O", 0.9752, 0.4969, 0.74], ["O", 0.318, 0.6133, 0.781], ["O", 0.8472, 0.073, 0.734], ["O", 0.9643, 0.8335, 0.5662], ["O", 0.0919, 0.7535, 0.9604], ["O", 0.4433, 0.9894, 0.4817], ["Hf", 0.603, 0.6233, 0.6632], ["O", 0.7522, 0.3847, 0.7015], ["Hf", 0.4242, 0.4654, 0.7612], ["O", 0.5851, 0.0708, 0.6955], ["O", 0.0576, 0.3065, 0.86], ["O", 0.423, 0.2976, 0.7376], ["Hf", 0.4056, 0.8848, 0.6373], ["O", 0.703, 0.9022, 0.7613], ["Hf", 0.0055, 0.1184, 0.7004], ["O", 0.8402, 0.6675, 0.7816], ["O", 0.9901, 0.1814, 0.9442], ["Hf", 0.3445, 0.1698, 0.6948], ["Hf", 0.7646, 0.0519, 0.802], ["Hf", 0.9801, 0.3446, 0.8012], ["O", 0.9014, 0.8986, 0.8081], ["O", 0.7079, 0.2841, 0.5959], ["O", 0.4301, 0.2348, 0.6439], ["O", 0.0225, 0.2725, 0.7436], ["O", 0.3573, 0.8487, 0.9825], ["O", 0.6112, 0.6166, 0.4457], ["Hf", 0.586, 0.657, 0.9015], ["Hf", 0.2795, 0.0424, 0.8864], ["O", 0.5637, 0.2313, 0.9633], ["O", 0.616, 0.1209, 0.4466], ["O", 0.8119, 0.407, 0.8042], ["O", 0.7521, 0.7578, 0.4884], ["O", 0.4363, 0.6577, 0.9478], ["O", 0.4917, 0.7077, 0.6186], ["Hf", 0.0873, 0.5328, 0.8787], ["O", 0.434, 0.4836, 0.4802], ["O", 0.0835, 0.0443, 0.8648], ["O", 0.2698, 0.951, 0.825], ["O", 0.8014, 0.8396, 0.6699], ["O", 0.1701, 0.236, 0.6872], ["O", 0.9915, 0.4703, 0.9272], ["O", 0.1235, 0.1156, 0.4477], ["O", 0.395, 0.0783, 0.752], ["O", 0.7406, 0.5199, 0.9471], ["O", 0.78, 0.053, 0.8685], ["Hf", 0.471, 0.1912, 0.799], ["O", 0.9787, 0.4611, 0.4863], ["O", 0.1373, 0.7684, 0.8031], ["O", 0.387, 0.377, 0.9842], ["O", 0.5441, 0.4499, 0.895], ["O", 0.0513, 0.5995, 0.5618], ["O", 0.9122, 0.17, 0.814], ["O", 0.589, 0.2386, 0.8544], ["O", 0.5059, 0.7674, 0.5268], ["Ge", 0.6638, 0.7297, 0.5345], ["O", 0.3055, 0.8563, 0.8946], ["Hf", 0.6342, 0.972, 0.9044], ["Hf", 0.8576, 0.7563, 0.6192], ["Ge", 0.2539, 0.3307, 0.8603], ["O", 0.4649, 0.5862, 0.7101], ["O", 0.209, 0.4729, 0.7273], ["O", 0.2319, 0.6454, 0.8767], ["Hf", 0.7799, 0.5101, 0.7503], ["O", 0.9755, 0.9469, 0.4802], ["O", 0.7694, 0.2564, 0.4889], ["O", 0.8083, 0.3152, 0.8894], ["O", 0.6073, 0.4957, 0.7762], ["O", 0.7174, 0.5832, 0.8586], ["O", 0.0365, 0.7405, 0.6384], ["O", 0.7247, 0.8053, 0.5778], ["O", 0.7183, 0.6547, 0.7138], ["Hf", 0.1278, 0.8572, 0.6829], ["O", 0.2476, 0.8032, 0.6321], ["Hf", 0.6407, 0.4172, 0.8391], ["O", 0.8838, 0.8728, 0.9846], ["O", 0.5891, 0.459, 0.6433], ["O", 0.2219, 0.5342, 0.9512]]}, "structure_after_r2scan": {"lattice_angstrom": [[10.88, 0.0, 0.0], [0.0, 10.88, 0.0], [0.0, 0.0, 31.19]], "sites_fractional": [["Si", 0.0242, 0.0147, 0.4351], ["Si", 0.2296, 0.2194, 0.4324], ["Si", 0.0271, 0.5213, 0.4396], ["Si", 0.2295, 0.7307, 0.4333], ["Si", 0.5157, 0.0266, 0.436], ["Si", 0.729, 0.2276, 0.4393], ["Si", 0.5077, 0.5213, 0.4355], ["Si", 0.7218, 0.7222, 0.4372], ["Si", 0.123, 0.3734, 0.3944], ["Si", 0.3745, 0.1212, 0.3897], ["Si", 0.122, 0.8713, 0.3909], ["Si", 0.3716, 0.625, 0.3906], ["Si", 0.6223, 0.3736, 0.3963], ["Si", 0.8741, 0.124, 0.3955], ["Si", 0.6223, 0.8748, 0.3956], ["Si", 0.8755, 0.6218, 0.3965], ["Si", 0.9969, 0.25, 0.3499], ["Si", 0.2491, 0.9956, 0.3477], ["Si", 0.9945, 0.7471, 0.3491], ["Si", 0.2479, 0.4962, 0.3488], ["Si", 0.5005, 0.2518, 0.349], ["Si", 0.7498, 0.9979, 0.3505], ["Si", 0.4997, 0.7522, 0.3491], ["Si", 0.7498, 0.4972, 0.3509], ["Si", 0.125, 0.125, 0.3052], ["Si", 0.375, 0.375, 0.3052], ["Si", 0.125, 0.625, 0.3052], ["Si", 0.375, 0.875, 0.3052], ["Si", 0.625, 0.125, 0.3052], ["Si", 0.875, 0.375, 0.3052], ["Si", 0.625, 0.625, 0.3052], ["Si", 0.875, 0.875, 0.3052], ["Si", 0.0, 0.0, 0.2616], ["Si", 0.25, 0.25, 0.2616], ["Si", 0.0, 0.5, 0.2616], ["Si", 0.25, 0.75, 0.2616], ["Si", 0.5, 0.0, 0.2616], ["Si", 0.75, 0.25, 0.2616], ["Si", 0.5, 0.5, 0.2616], ["Si", 0.75, 0.75, 0.2616], ["Si", 0.125, 0.375, 0.218], ["Si", 0.375, 0.125, 0.218], ["Si", 0.125, 0.875, 0.218], ["Si", 0.375, 0.625, 0.218], ["Si", 0.625, 0.375, 0.218], ["Si", 0.875, 0.125, 0.218], ["Si", 0.625, 0.875, 0.218], ["Si", 0.875, 0.625, 0.218], ["Si", 0.0, 0.25, 0.1744], ["Si", 0.25, 0.0, 0.1744], ["Si", 0.0, 0.75, 0.1744], ["Si", 0.25, 0.5, 0.1744], ["Si", 0.5, 0.25, 0.1744], ["Si", 0.75, 0.0, 0.1744], ["Si", 0.5, 0.75, 0.1744], ["Si", 0.75, 0.5, 0.1744], ["Si", 0.125, 0.125, 0.1308], ["Si", 0.375, 0.375, 0.1308], ["Si", 0.125, 0.625, 0.1308], ["Si", 0.375, 0.875, 0.1308], ["Si", 0.625, 0.125, 0.1308], ["Si", 0.875, 0.375, 0.1308], ["Si", 0.625, 0.625, 0.1308], ["Si", 0.875, 0.875, 0.1308], ["Si", 0.0008, 0.0038, 0.0881], ["Si", 0.2473, 0.2467, 0.0842], ["Si", 0.0022, 0.4967, 0.0834], ["Si", 0.247, 0.7548, 0.087], ["Si", 0.503, 0.0007, 0.0867], ["Si", 0.7513, 0.2496, 0.0865], ["Si", 0.5004, 0.5016, 0.0888], ["Si", 0.7507, 0.7505, 0.0857], ["Si", 0.1204, 0.3643, 0.0361], ["Si", 0.3819, 0.1235, 0.0417], ["Si", 0.1314, 0.8894, 0.0444], ["Si", 0.3556, 0.6073, 0.0484], ["Si", 0.6317, 0.3871, 0.0456], ["Si", 0.8739, 0.1193, 0.0429], ["Si", 0.6199, 0.8733, 0.0421], ["Si", 0.8844, 0.6329, 0.0401], ["Si", 0.9675, 0.2499, 0.9928], ["Si", 0.2823, 0.9766, 0.9969], ["Si", 0.9998, 0.7826, 0.9996], ["Si", 0.2722, 0.4706, 0.9946], ["Si", 0.4912, 0.2787, 0.0054], ["Si", 0.7765, 0.9702, 0.0], ["Si", 0.514, 0.7683, 0.9839], ["Si", 0.7134, 0.5496, 0.0035], ["O", 0.2391, 0.0286, 0.9509], ["O", 0.8534, 0.3483, 0.9845], ["O", 0.974, 0.6818, 0.8713], ["O", 0.6761, 0.2144, 0.77], ["O", 0.4381, 0.8186, 0.7764], ["O", 0.3125, 0.1921, 0.8308], ["O", 0.1021, 0.0014, 0.7432], ["Hf", 0.3672, 0.8895, 0.5224], ["O", 0.4618, 0.3853, 0.8164], ["O", 0.4718, 0.2644, 0.5478], ["O", 0.1847, 0.4055, 0.542], ["Hf", 0.3226, 0.7706, 0.8339], ["Ge", 0.0446, 0.4746, 0.5394], ["O", 0.0176, 0.7626, 0.7244], ["O", 0.1788, 0.9274, 0.5438], ["O", 0.2868, 0.7999, 0.4736], ["Ge", 0.4005, 0.7245, 0.7323], ["O", 0.9492, 0.1096, 0.5497], ["O", 0.7248, 0.0301, 0.9558], ["Hf", 0.8354, 0.7391, 0.8403], ["O", 0.8001, 0.5887, 0.6333], ["Hf", 0.1465, 0.7605, 0.5815], ["Hf", 0.3554, 0.3747, 0.5201], ["O", 0.5783, 0.034, 0.8075], ["O", 0.6993, 0.82, 0.8731], ["O", 0.0157, 0.4242, 0.6597], ["Hf", 0.8448, 0.3989, 0.6409], ["O", 0.4984, 0.8229, 0.6964], ["Ge", 0.0985, 0.3879, 0.7065], ["Hf", 0.835, 0.8035, 0.7296], ["O", 0.8744, 0.2153, 0.665], ["O", 0.9315, 0.3867, 0.5691], ["O", 0.4237, 0.9579, 0.5802], ["O", 0.2978, 0.2655, 0.4748], ["O", 0.0838, 0.5166, 0.8141], ["O", 0.3127, 0.7068, 0.5566], ["Hf", 0.0959, 0.9534, 0.8056], ["Hf", 0.9451, 0.1687, 0.8826], ["Ge", 0.0211, 0.9718, 0.5345], ["Hf", 0.7281, 0.1928, 0.709], ["Hf", 0.834, 0.2472, 0.5465], ["O", 0.1318, 0.625, 0.4508], ["O", 0.4772, 0.6941, 0.8563], ["O", 0.5903, 0.8234, 0.9413], ["O", 0.6218, 0.5848, 0.5519], ["Ge", 0.4636, 0.6383, 0.5666], ["O", 0.4186, 0.4827, 0.5768], ["Hf", 0.1241, 0.6291, 0.76], ["Hf", 0.5375, 0.9576, 0.7463], ["O", 0.4788, 0.0667, 0.898], ["Hf", 0.267, 0.721, 0.9378], ["O", 0.316, 0.0007, 0.6755], ["O", 0.6031, 0.6507, 0.0043], ["O", 0.3101, 0.2465, 0.9073], ["O", 0.2474, 0.7398, 0.7175], ["O", 0.0487, 0.0003, 0.6579], ["Hf", 0.495, 0.2721, 0.9072], ["Hf", 0.5296, 0.3371, 0.6016], ["Ge", 0.8435, 0.4218, 0.9337], ["O", 0.9824, 0.4983, 0.7414], ["O", 0.3226, 0.6177, 0.782], ["O", 0.8556, 0.0817, 0.735], ["O", 0.9766, 0.8546, 0.5695], ["O", 0.0962, 0.752, 0.9609], ["O", 0.4533, 0.9923, 0.4814], ["Hf", 0.6128, 0.6271, 0.6615], ["O", 0.7624, 0.3906, 0.701], ["Hf", 0.4295, 0.4714, 0.7614], ["O", 0.5939, 0.076, 0.6969], ["O", 0.063, 0.3177, 0.8611], ["O", 0.4267, 0.3026, 0.7384], ["Hf", 0.4158, 0.8912, 0.6364], ["O", 0.7135, 0.9079, 0.7605], ["Hf", 0.0149, 0.1237, 0.7009], ["O", 0.8456, 0.6746, 0.7804], ["O", 0.9909, 0.1916, 0.945], ["Hf", 0.3554, 0.1747, 0.6942], ["Hf", 0.7727, 0.0597, 0.8017], ["Hf", 0.9878, 0.354, 0.8006], ["O", 0.9085, 0.9074, 0.8102], ["O", 0.7202, 0.291, 0.5954], ["O", 0.4446, 0.2402, 0.6446], ["O", 0.0355, 0.2761, 0.7447], ["O", 0.3646, 0.846, 0.9859], ["O", 0.6162, 0.6197, 0.4476], ["Hf", 0.5898, 0.656, 0.9001], ["Hf", 0.2856, 0.043, 0.8874], ["O", 0.5651, 0.2339, 0.9626], ["O", 0.6239, 0.1245, 0.4488], ["O", 0.8203, 0.4151, 0.8044], ["O", 0.7619, 0.7606, 0.4868], ["O", 0.4434, 0.6631, 0.9503], ["O", 0.5, 0.7132, 0.6183], ["Hf", 0.087, 0.5421, 0.879], ["O", 0.4413, 0.4863, 0.4804], ["O", 0.0897, 0.0539, 0.8659], ["O", 0.2751, 0.9536, 0.8264], ["O", 0.8087, 0.8404, 0.6672], ["O", 0.1802, 0.2409, 0.6873], ["O", 0.9853, 0.4878, 0.9278], ["O", 0.1266, 0.1183, 0.4489], ["O", 0.4028, 0.0818, 0.752], ["O", 0.7322, 0.5347, 0.9499], ["O", 0.7871, 0.0598, 0.8694], ["Hf", 0.477, 0.1972, 0.798], ["O", 0.981, 0.4706, 0.4871], ["O", 0.1416, 0.7737, 0.8031], ["O", 0.3869, 0.3753, 0.9851], ["O", 0.55, 0.4526, 0.8948], ["O", 0.0415, 0.6185, 0.5627], ["O", 0.9168, 0.1813, 0.8151], ["O", 0.5954, 0.2415, 0.8541], ["O", 0.5145, 0.769, 0.5274], ["Ge", 0.6735, 0.729, 0.5323], ["O", 0.3156, 0.857, 0.8956], ["Hf", 0.643, 0.9761, 0.9035], ["Hf", 0.87, 0.7573, 0.6168], ["Ge", 0.2566, 0.3317, 0.8595], ["O", 0.4751, 0.5915, 0.7107], ["O", 0.2172, 0.4779, 0.7283], ["O", 0.232, 0.6517, 0.8777], ["Hf", 0.7849, 0.5153, 0.7498], ["O", 0.9809, 0.9506, 0.4807], ["O", 0.7793, 0.2658, 0.4877], ["O", 0.8079, 0.3278, 0.8902], ["O", 0.6148, 0.5008, 0.7764], ["O", 0.7233, 0.5876, 0.8586], ["O", 0.0474, 0.7454, 0.6384], ["O", 0.7367, 0.8027, 0.5758], ["O", 0.7257, 0.6585, 0.7127], ["Hf", 0.1367, 0.8598, 0.6823], ["O", 0.2574, 0.8101, 0.6321], ["Hf", 0.6497, 0.4193, 0.8387], ["O", 0.8849, 0.8723, 0.9845], ["O", 0.5949, 0.4627, 0.6442], ["O", 0.2274, 0.5339, 0.9505]]}, "definitions": "The barrier for holes is the channel's valence edge less the insulator's, and that for electrons is the insulator's conduction edge less the channel's. By our own rule, the glass's valence edge passes over one filled level for every 20 anions, which in oxides usually puts it 0.2 to 0.7 eV under the highest, and with nitrogen can put it further. Its conduction edge passes over up to as many empty levels that are spread over fewer than ten atoms.", "run_times": ["r²SCAN and HSE06 on the channel's crystal in our DFT code (8 atoms): 26 s on 16 vCPUs (Intel Xeon).", "melt, quench and vibrations of the glass with PET-MAD, 6 runs (105 atoms): 1,122 to 1,193 s each on 4 vCPUs (Intel Xeon).", "r²SCAN relaxation of the glass in our DFT code, 6 runs (105 atoms): 299 to 1,637 s each on 16 vCPUs (Intel Xeon).", "levels of the glass in our DFT code, once with HSE06 and twice with dielectric-dependent PBE0, 6 runs (105 atoms): 559 to 3,301 s each on 16 vCPUs (Intel Xeon).", "melt and quench of the insulator on the channel with PET-MAD, 10 runs (224 atoms): 444 to 1,572 s each on 16 vCPUs (AMD EPYC, Intel Xeon).", "r²SCAN relaxation of the stack in our DFT code, 10 runs (224 atoms): 157 to 998 s each on 16 vCPUs (AMD EPYC, Intel Xeon)."]}